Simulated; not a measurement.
{"film": "amorphous In–Ga–Zn oxide (In:Ga:Zn = 1:3:6)", "defect": "an oxygen vacancy", "method": "Plane-wave PAW DFT in VASP 6.6.1, with the potentials In_d, Ga_d_GW, Zn, O and H, at 450 eV, in a periodic amorphous cell of about 72 metal atoms, made self-consistent at the one k-point (¼, ¼, ¼). Each run begins with a rough one in PBEsol, which in a charged cell gives a BRMIX warning, as it starts from neutral atoms. Every run is a single point at a structure that r²SCAN relaxed in our DFT code, in a cell that a learned potential had quenched. A defect's structure is a minimum from a search about one site. It needn't be the lowest there, nor its charge the stable one. The cell has one defect for about 100 O, and a uniform background cancels any charge. Its O are matched to the perfect film's by the least movement, which also names any vacant site, and a distance from the defect is from the nearest of that site and its H. r²SCAN and LAK are meta-GGAs, and HSE06 is a screened hybrid. A quadrupole coupling, as NMR sees it, is C_Q = eQV_zz/h, where V_zz is the largest principal value in size of the electric field gradient at the nucleus, with the atoms at rest and no spin. η is that tensor's asymmetry, from 0 to 1, and near 1 the sign of C_Q means little. Q is 2.85783 for ²H, −25.58 for ¹⁷O, 772 for ¹¹⁵In, 107 for ⁷¹Ga and 122 for ⁶⁷Zn, in mb (Pyykkö, Mol. Phys. 116, 1328, 2018), the last good to 8%. The cores are frozen, so their polarisation is left out. The atoms described are any H, any hydroxyl's O, the nearest metal to any H on metal and, where electrons are trapped, the nearby metal or pair of metals whose spheres gain most s electrons in r²SCAN. Beside an H, those must also match the metals that hold the electrons in our DFT code. If that leaves no O or no metal, the most changed one is added, which is that within 4 Å whose 1s level the defect moves most, up or down. In, Ga and Zn count as bonded to O within 2.65, 2.35 and 2.5 Å, and to H within 2.45, 2.2 and 2.25, and H to O within 1.3.", "film's_making": "The film is modelled by 8 cubic, periodic and stoichiometric cells of 154 atoms, with no surface and no hydrogen of their own. A learned potential cooled each from a melt, at 10 K/ps from 1,900 to 700 K, at no pressure. r²SCAN relaxed the cells to zero pressure, though a cube keeps a shear stress of about 1 GPa, and aged them: it put a vacancy (neutral, and +2) or a proton at each O, or a hydride beside each metal atom, relaxed, undid that and relaxed again, and kept any form that was over 0.04 eV lower with no O–O or metal–metal bond. A wider search can still find lower ones. A sputtered or ALD film isn't made so, and its structure may differ.", "known_errors": "Against PySCF's r²SCAN with all electrons in 11 small molecules, the gradients at In, Ga and Zn were on average 10 to 12% too small with the usual potentials, and 2 to 4% with semicore ones, which free the next s and p shells. With either they were about 4% too small at O, and 3% too large at H. In four cells of amorphous InGaZnO₄, semicore potentials raised In's by 10%, Ga's by 9% and Zn's by 4%. No value here is corrected for that. In five defects' cells with the usual potentials, a cutoff of 600 eV or four k-points moved an element's in r²SCAN by under 1% on average. No larger cell was tried, and no second code has repeated a film.", "lab_check": "Against seven measured couplings of Zn, Ga and O in crystalline oxides and hydroxides, r²SCAN's median miss was 20%, which misses our bar of 15%, LAK's 20% and HSE06's 18%. r²SCAN's were 20 to 26% too small at three Ga, 43% at the one Zn, and up to 17% too large at three O. With semicore potentials, which we tried afterwards, its median miss was 18%. We found none at In or H, or in a film.", "series": "Quadrupole couplings: oxygen vacancies in amorphous In–Ga–Zn oxide (In:Ga:Zn = 1:3:6)", "cell": {"name": "cell 1, site 138, from a later search", "atoms_with_no_defect": "In7 Ga21 Zn42 O84", "side_Å": 12.53, "film's_density_g/cm³": 5.44}, "charge": "+2", "metals_about_the_vacant_site_in_the_perfect_film": "GaZn3", "atoms_within_4_Å_of_the_defect_or_described_below,_by_their_numbers_in_this_cell,_xyz_in_Å": "the vacant site: 0.00 0.00 0.00; Zn 34: 2.05 -1.03 0.28; Zn 50: -0.20 -1.33 -2.14; Zn 58: -2.16 -1.09 0.81; O 130: -1.93 -1.19 -1.19; O 134: 0.50 0.42 -2.65; O 79: 1.29 -2.19 -1.02; Ga 25: 0.15 2.07 -1.83; O 82: 1.55 -1.23 2.06; O 84: -1.53 2.19 -1.07; O 74: 1.45 2.54 -0.70; O 141: -1.34 -1.26 2.59; Zn 63: -2.75 0.62 -1.47; Zn 41: -2.01 2.32 0.86; O 143: -3.09 0.64 0.54; O 133: 3.46 0.24 0.03; Ga 21: 0.18 -2.36 2.56; O 110: -1.33 1.97 2.73; Zn 42: 3.06 1.72 -1.21; O 90: -0.38 -3.53 1.28; Zn 38: -0.69 0.27 3.73; Zn 54: 0.26 -3.83 -0.49", "about_this_form": ["The film doesn't go back once this defect is undone, so its changes include a lasting rearrangement."], "nuclei": [{"nucleus": "¹⁷O of atom 79", "is": "the most changed O within 4 Å", "neighbours_(and_how_many_O_each_metal_has)": "Zn at 1.90 Å (3 O), Zn at 1.97 Å (4 O), Zn at 2.02 Å (4 O), Zn at 2.05 Å (4 O)", "from_the_defect_Å": 2.74, "in_the_perfect_film": "Zn at 1.91 Å (4 O), Zn at 1.98 Å (4 O), Zn at 1.99 Å (4 O), Zn at 2.08 Å (5 O)", "moved_from_there_Å": 0.12, "in_the_perfect_film_in_r²SCAN": {"C_Q_MHz": 3.15, "η": 0.34}, "C_Q_MHz": {"r²SCAN": 3.64, "LAK": 3.44, "HSE06": 3.76}, "η": {"r²SCAN": 0.24, "LAK": 0.23, "HSE06": 0.22}}, {"nucleus": "⁶⁷Zn of atom 34", "is": "the most changed metal within 4 Å", "neighbours": "O at 1.85, 1.90 and 1.92 Å; nearest metal Zn at 3.07 Å", "from_the_defect_Å": 2.31, "in_the_perfect_film": "O at 1.90, 1.94, 1.99 and 2.03 Å; nearest metal Zn at 3.09 Å", "moved_from_there_Å": 0.38, "in_the_perfect_film_in_r²SCAN": {"C_Q_MHz": -12.5, "η": 0.55}, "C_Q_MHz": {"r²SCAN": 55.0, "LAK": 56.0, "HSE06": 55.7}, "η": {"r²SCAN": 0.12, "LAK": 0.11, "HSE06": 0.13}}], "other_atoms_within_4_Å": {"columns": "the atom (and its neighbours), its distance from the defect in Å, C_Q in MHz in the perfect film in r²SCAN, the same here in r²SCAN, LAK and HSE06, and η here in r²SCAN", "rows": ["Zn 50 (4 O, was 5 O) 2.53 -14.0 -14.9 -15.0 -15.5 0.78", "Zn 58 (4 O, was 5 O) 2.55 -16.7 25.8 26.2 26.1 0.42", "O 130 (InZn3) 2.56 -2.29 -1.56 -1.55 -1.69 0.17", "O 134 (Ga2Zn2) 2.73 -2.59 3.87 3.61 4.03 0.34", "Ga 25 (4 O) 2.76 16.3 -19.6 -19.5 -20.5 0.77", "O 82 (GaZn2) 2.86 4.42 4.62 4.13 4.86 0.24", "O 84 (GaZn3) 2.88 -1.34 -1.14 -1.00 -1.30 0.40", "O 74 (GaZn2) 3.01 4.50 4.53 4.05 4.75 0.60", "O 141 (GaZn3) 3.18 -3.25 -3.40 -3.23 -3.50 0.42", "Zn 63 (4 O) 3.18 24.7 22.8 23.2 23.4 0.94", "Zn 41 (4 O) 3.19 22.4 20.6 21.1 21.0 0.26", "O 143 (GaZn3) 3.20 -2.25 -1.97 -1.85 -2.10 0.51", "O 133 (InZn3) 3.47 1.87 2.44 2.34 2.56 0.35", "Ga 21 (4 O) 3.49 18.7 19.9 19.7 20.4 0.28", "O 110 (GaZn3) 3.62 2.56 1.83 1.65 1.91 0.68", "Zn 42 (4 O) 3.71 -17.0 -17.4 -17.5 -18.2 0.67", "O 90 (Ga2Zn) 3.77 4.71 4.96 4.65 5.14 0.48", "Zn 38 (4 O) 3.81 -19.9 -23.6 -24.0 -24.9 0.39", "Zn 54 (4 O) 3.87 16.8 -18.8 -19.0 -19.4 0.88"]}, "run_times": ["r²SCAN ground state, with core levels and field gradients, in VASP, 2 runs (153 to 154 atoms): 414 to 849 s each on 16 vCPUs (AMD EPYC, Intel Xeon).", "LAK ground state, with core levels and field gradients, in VASP (153 atoms): 848 s on 16 vCPUs (AMD EPYC).", "HSE06 ground state, with core levels and field gradients, in VASP (153 atoms): 2,778 s on 16 vCPUs (AMD EPYC)."]}